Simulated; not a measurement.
{"subject": "InGaZnO₄ with W on 4% of the Zn sites (4.9×10²⁰ cm⁻³)", "series": ["Dopants on 4% of the Zn sites of InGaZnO₄ (4.9×10²⁰ cm⁻³)", "W on Zn in InGaZnO₄"], "host": {"name": "InGaZnO₄", "space_group": "R3m", "conventional_vectors_ang": {"a": [-1.655, 2.867, 0.0], "b": [3.311, 0.0, 0.0], "c": [0.0, 0.0, -25.765]}, "about": "Its lattice was relaxed beforehand in our DFT code, with r²SCAN. It's a crystal with its Ga and Zn in separate layers. Real IGZO has those mixed, and in transistors is mostly amorphous.", "conduction_edge_at": "Γ", "valence_edge_at": "0.33 of the way from Γ to Z"}, "cell": {"about": "One neutral dopant in a periodic cell with the undoped lattice, so the dopants form an ordered array, all of them substitutional, with no pairs, clusters or compensating defects. It doesn't show whether so much can be dissolved, or how much of it would be active in a real sample. In particular, one neutral dopant can't form a negative DX centre by taking another's electron.", "formula": "Zn24In25Ga25O100W", "nearest_dopants_apart_ang": 12.8, "vectors_ang": [[0.0, -9.557, -8.588], [8.277, -4.779, 8.588], [-8.277, -4.779, 8.588]]}, "structure": {"method": "r²SCAN in VASP 6.6.1 (our patched build), on a k-mesh of 3×3×3, through Γ, with our own optimiser. PBEsol first relaxed 7 starts with no symmetry in a cell of 63 atoms: the dopant on its site, with its neighbours moved out or in, with a bond broken in either of two ways, and shaken. r²SCAN then relaxed the lowest few there, each with the symmetry that it nearly had, and the best once more with no symmetry and a bond stretched. That search was repeated in a cell of 28 atoms, where free electrons cost more, and its best form, if new, was tried too. The lowest, and up to five others that might be lower at this concentration, were then relaxed in this cell. A form with less symmetry is taken only if it's lower by about 0.03 eV. In r²SCAN, a dopant whose valence differs from the replaced atom's began with a moment, and unless one is given lost it, or was lower without it. A hybrid's own relaxation, which wasn't run, might trap a carrier that this leaves free.", "known_error": "The search can miss a lower form for a dopant with two or more spare electrons. ", "site": "Zn site, beside 4 O", "point_group": "3m", "keeps_the_site's_symmetry": true, "dopant's_move_ang": 0.13, "bonds_ang": ["O 1.934", "O 1.934", "O 1.934", "O 2.018", "O 2.190"], "moment_bohr_magnetons": 2.02, "the_replaced_atom's_bonds_ang": ["O 1.969", "O 1.993", "O 1.993", "O 1.993"], "atoms_near_the_dopant_ang": ["W 0.000 0.000 0.000", "O 0.000 1.900 0.359", "O -1.646 -0.950 0.359", "O 1.646 -0.950 0.359", "O 0.000 0.000 -2.018", "O 0.000 0.000 2.190", "Ga 0.000 1.952 2.511", "Ga -1.690 -0.976 2.511", "Ga 1.690 -0.976 2.511", "Zn 3.412 0.026 -0.158", "Zn -3.412 0.026 -0.158", "Zn -1.684 -2.968 -0.158", "Zn 1.684 -2.968 -0.158", "Zn 1.728 2.942 -0.158", "Zn -1.728 2.942 -0.158", "In 0.000 1.938 -3.183", "In -1.678 -0.969 -3.183", "In 1.678 -0.969 -3.183", "O 0.000 -3.812 0.431", "O -3.301 1.906 0.430", "O 3.301 1.906 0.430", "O 3.312 -0.001 -2.106", "O -3.312 -0.001 -2.106", "O -1.657 -2.868 -2.106", "O 1.657 -2.868 -2.106", "O 1.655 2.869 -2.106", "O -1.655 2.869 -2.106", "O -1.665 -2.847 2.341", "O 1.665 -2.847 2.341", "O -1.633 2.865 2.341", "O 1.633 2.865 2.341", "O -3.297 -0.018 2.341", "O 3.298 -0.018 2.341"], "other_forms": [{"energy_over_it_eV": 0.76, "site": "Zn site, beside 4 O", "point_group": "m", "keeps_the_site's_symmetry": false, "dopant's_move_ang": 0.19, "bonds_ang": ["O 1.817", "O 1.942", "O 1.942", "O 2.015", "O 2.182"]}]}, "lattice_strain": {"method": "r²SCAN in VASP 6.6.1 (our patched build): the doped cell's stress, less the undoped cell's and corrected for the plane waves' cutoff and the forces left on its atoms, over the host's stiffness. This is the strain that would free the cell, to first order, averaged over the dopant's orientations. It includes the free carriers' own effect. The bands below are at the undoped lattice, and the gap's further change is the undoped host's under this strain, in r²SCAN.", "known_error": "Against measured lattices, for 17 dopants in Si, Ge, diamond, GaAs, GaSb and two oxides, the median error in the strain over the dopants' density was 0.25 Å³, or 9%, with every sign right, which passed our check. In those oxides, Nb's in SrTiO₃ was 1% too large, and Sn's in In₂O₃ 37% too small. It has no layered host.", "mean_linear_strain_percent": 0.236, "by_axis_percent": {"across c": 0.202, "along c": 0.302}, "linear_strain_over_the_dopants'_density_ang3": 4.8, "gap's_further_change_eV": -0.029}, "bands": {"method": "Each method is a self-consistent run in VASP 6.6.1 (our patched build) on the structure above, with a Gaussian smearing of 0.08 eV and no spin–orbit coupling. Our own script unfolds its orbitals by projecting them on the host's Bloch states. A doped cell's band edge is where most of the weight of the host's edge state has gone, so the dopant's own states may lie in the gap beyond it. Where the dopant splits degenerate states, an edge or valley is the mean of those that fold onto one k-point of the cell. Changes are from the same cell with no dopant, and an edge's own shift is against the mean potential at the cores of the host's atoms beyond the dopant's neighbours. A share on an atom is that of the weight within all the atoms' spheres. Carriers count as free where over half of their orbital (or 35%, if that gives a whole number of them) lies on the host's few states nearest the edge, or nearly all on its nearest dozen, and the edge itself holds some. Two filled orbitals that share one such state evenly count as one. The plane waves reach 430 eV, with the PAW files Ga_d_GW, In_d_GW, O_GW, W_sv and Zn_GW. The undoped host's Fermi surface for that many carriers comes from fine k-meshes of its primitive cell, in the same method, at 0 K, and gives the rigid bands' values. The unfolded band's shift and slope at one pair of k-points then give the values with the dopant, and those with the same carriers in a uniform background in its place. Those points lie away from the array's Bragg planes, on HSE06's surface for the nearest of 0.5, 1, 2 or 3 carriers in the cell. An ordered array also slows an orbital just by mixing in the host's states that it folds nearby, as a random alloy wouldn't. So the slope is divided by that which the same mixture of up to 14 of the nearest would have in the rigid bands. The Fermi level and the edges keep the array's repulsion between those states, except among nearly level ones, whose mean is taken. The optical mass is ne²/ε₀ωp², with ωp unscreened, so a measured plasma edge lies lower by about √ε∞. It has no enhancement by phonons. None of these functionals has the carriers' dynamical screening, which narrows a real doped crystal's gap, and only the hybrid has part of their exchange. The absorption edge is the lowest vertical transition that the carriers don't block, whether or not it's allowed, with no excitons or band tails. The band that holds no carriers is taken to shift as its edge does. The array folds host states near the conduction edge onto each other, and the dopant's self-consistent potential mixes them. The scattering potential is the root-mean-square matrix element between those that first become nearly level, about 0.80 eV from the edge and 0.50 Å⁻¹ apart, times the cell's volume. Where a second band is nearly level at the same wavevector, the mean includes the element with it too, which may be zero by symmetry. In the Born approximation the rate of scattering between them goes as its square. It isn't a mobility, and says nothing of scattering between other states. It's left out where the dopant mixes them strongly with further levels. Levels are from the doped cell's valence edge, and their ranges are over the k-points that were run. The dopant's own are the states with over a quarter of their weight on it, within the energies that were looked at.", "known_error": "The masses missed our check against measured plasma energies: for 10 pairs of host and dopant, HSE06's median error was 32%, and the meta-GGAs' 19 to 34%. In HSE06, Mo in In₂O₃ got no mass, and counts as a miss. P in Ge was within 1%, Sn in In₂O₃ about 10% too light, C in GaAs 45% too heavy, and Nb in SrTiO₃ 65% too light. Two labs' masses for Al in ZnO themselves differ by a factor of 1.8. The rise of the absorption edge, or of the Fermi level over the valence edge, missed our check: for 10 donors in oxides and GaN, HSE06's was always above the measured one, by a median of 0.24 eV, or 82%, and the meta-GGAs' by 0.23 to 0.29 eV. It had the right order in 39 of the 41 pairs of one lab's samples that differ by over 0.05 eV. The gap's narrowing by carriers missed our check: for Si in β-Ga₂O₃ and Zn in GaAs, HSE06 gave only about 12% of that inferred from measurements, and the meta-GGAs about 5%. Which of a dopant's carriers are bound, and its own levels, weren't checked against measurements, and one dopant in a cell can't be a mixture of charge states. Mo on 6.25% of In₂O₃'s In sites has no free electrons here in HSE06, though measured Mo-doped films have 2 to 5×10²⁰ cm⁻³. In our tests on F in ZnO and Al in Si, a cutoff of 620 eV with finer grids moved the meta-GGAs' change of gap, Fermi level and mass by at most 1%. For Al in 54 atoms of Si, a finer k-mesh moved HSE06's by 3%, 1% and under 1%. The array's shape matters. For 147 dopants in two shapes of cell, scaled to one concentration, r²SCAN's change of gap differed by a median of 0.012 eV (28% of it), and for one in ten by over 0.04 eV, or more than its own size. Between two shapes of cell, for 120 donors and acceptors in r²SCAN, the dopant's effect on the Fermi level differed by a median of 0.006 eV (2% of its depth), and for one in ten by over 0.04 eV (9%). Its effect on the mass differed by under 4% of the mass for nine in ten. ", "r²SCAN, a meta-GGA": {"k_mesh": "3×3×3, through Γ", "spin": "It was started with a moment, and the array's moments are all parallel. An edge's level is the two spins' mean.", "outcome": "Each dopant gives 2 free electrons to the host's conduction band, or 9.8×10²⁰ cm⁻³.", "moment_bohr_magnetons": {"cell": 2.02, "in_the_dopant's_sphere": 1.49, "in_its_neighbours'": 0.13}, "undoped_gap_eV": 1.749, "gap_change_eV": -0.011, "conduction_edge": {"shift_eV": -0.037, "weight_kept_percent": 99, "on_the_dopant_percent": 0.3, "minority_spin_over_majority_eV": 0.014}, "valence_edge": {"shift_eV": -0.027, "weight_kept_percent": 81, "on_the_dopant_percent": 0.1, "minority_spin_over_majority_eV": 0.001}, "free_electrons": {"with_the_dopant": {"fermi_level_above_the_conduction_edge_eV": 1.121, "fermi_level_above_the_valence_edge_eV": 2.859, "absorption_edge's_rise_eV": 1.112, "optical_mass_in_electron_masses": 0.411, "unscreened_plasma_energy_eV": 1.81}, "undoped_in_a_uniform_background": {"gap_change_eV": -0.002, "fermi_level_above_the_conduction_edge_eV": 1.14, "absorption_edge's_rise_eV": 1.141, "optical_mass_in_electron_masses": 0.412, "unscreened_plasma_energy_eV": 1.81}, "undoped_with_rigid_bands": {"fermi_level_above_the_conduction_edge_eV": 1.135, "absorption_edge's_rise_eV": 1.137, "optical_mass_in_electron_masses": 0.414, "optical_mass_by_axis": {"across c": 0.411, "along c": 0.422}, "unscreened_plasma_energy_eV": 1.81, "states_at_the_fermi_level_per_eV_cm3": 1.7e+21}}, "band_at_the_fermi_surface": {"slope_over_the_undoped_band's": 1.01, "with_only_the_seven_nearest_put_down_to_the_array": 1.01, "with_the_array's_own_slowing": 0.99, "weight_kept_percent": 97, "on_the_dopant_percent": 0.3, "on_the_replaced_atom_when_undoped_percent": 0.3}, "scattering_potential_for_electrons_eV_ang3": 68.0, "dopant's_own_levels": [{"shell": "d", "lies": "in the conduction band", "spin": "majority", "mean_eV": 2.11, "range_eV": [2.11, 2.12], "filled_percent": 100, "on_the_dopant_percent": 70}, {"shell": "d", "lies": "in the conduction band", "spin": "minority", "mean_eV": 4.22, "range_eV": [4.15, 4.33], "filled_percent": 0, "on_the_dopant_percent": 53}, {"shell": "d", "lies": "in the conduction band", "spin": "majority", "mean_eV": 4.36, "range_eV": [4.32, 4.41], "filled_percent": 0, "on_the_dopant_percent": 51}, {"shell": "d", "lies": "in the conduction band", "spin": "minority", "mean_eV": 4.88, "range_eV": [4.82, 4.98], "filled_percent": 0, "on_the_dopant_percent": 47}], "energies_looked_at_eV": [-1.2, 5.2]}, "TASK, a meta-GGA made for band gaps": {"k_mesh": "3×3×3, through Γ", "spin": "It was started with a moment, and the array's moments are all parallel. An edge's level is the two spins' mean.", "outcome": "Each dopant gives 2 free electrons to the host's conduction band, or 9.8×10²⁰ cm⁻³.", "moment_bohr_magnetons": {"cell": 2.03, "in_the_dopant's_sphere": 1.64, "in_its_neighbours'": 0.02}, "undoped_gap_eV": 2.669, "gap_change_eV": -0.04, "conduction_edge": {"shift_eV": -0.074, "weight_kept_percent": 99, "on_the_dopant_percent": 0.4, "minority_spin_over_majority_eV": 0.026}, "valence_edge": {"shift_eV": -0.034, "weight_kept_percent": 82, "on_the_dopant_percent": 0.1, "minority_spin_over_majority_eV": 0.001}, "free_electrons": {"with_the_dopant": {"fermi_level_above_the_conduction_edge_eV": 1.042, "fermi_level_above_the_valence_edge_eV": 3.671, "absorption_edge's_rise_eV": 1.004, "optical_mass_in_electron_masses": 0.414, "unscreened_plasma_energy_eV": 1.81}, "undoped_in_a_uniform_background": {"gap_change_eV": -0.027, "fermi_level_above_the_conduction_edge_eV": 1.061, "absorption_edge's_rise_eV": 1.037, "optical_mass_in_electron_masses": 0.416, "unscreened_plasma_energy_eV": 1.8}, "undoped_with_rigid_bands": {"fermi_level_above_the_conduction_edge_eV": 1.051, "absorption_edge's_rise_eV": 1.053, "optical_mass_in_electron_masses": 0.423, "optical_mass_by_axis": {"across c": 0.415, "along c": 0.441}, "unscreened_plasma_energy_eV": 1.79, "states_at_the_fermi_level_per_eV_cm3": 1.7e+21}}, "band_at_the_fermi_surface": {"slope_over_the_undoped_band's": 1.02, "with_only_the_seven_nearest_put_down_to_the_array": 1.02, "with_the_array's_own_slowing": 0.99, "weight_kept_percent": 96, "on_the_dopant_percent": 0.3, "on_the_replaced_atom_when_undoped_percent": 0.3}, "scattering_potential_for_electrons_eV_ang3": 87.0, "impurity_bands_in_the_gap": [{"spin": "majority", "mean_eV": 2.12, "range_eV": [2.11, 2.12], "filled_percent": 100, "on_the_dopant_percent": 71, "on_its_neighbours_percent": 18, "can_hold_electrons": 2}], "dopant's_own_levels": [{"shell": "d", "lies": "in the gap", "spin": "majority", "mean_eV": 2.12, "range_eV": [2.11, 2.12], "filled_percent": 100, "on_the_dopant_percent": 71}, {"shell": "d", "lies": "in the conduction band", "spin": "majority", "mean_eV": 4.65, "range_eV": [4.6, 4.67], "filled_percent": 0, "on_the_dopant_percent": 65}, {"shell": "d", "lies": "in the conduction band", "spin": "minority", "mean_eV": 4.92, "range_eV": [4.73, 5.04], "filled_percent": 0, "on_the_dopant_percent": 60}, {"shell": "d", "lies": "in the conduction band", "spin": "minority", "mean_eV": 5.68, "range_eV": [5.65, 5.69], "filled_percent": 0, "on_the_dopant_percent": 58}], "energies_looked_at_eV": [-1.2, 6.1]}, "LAK, a meta-GGA made for gaps and bonding": {"k_mesh": "3×3×3, through Γ", "spin": "It was started with a moment, and the array's moments are all parallel. An edge's level is the two spins' mean.", "outcome": "Each dopant gives 2 free electrons to the host's conduction band, or 9.8×10²⁰ cm⁻³.", "moment_bohr_magnetons": {"cell": 2.02, "in_the_dopant's_sphere": 1.54, "in_its_neighbours'": 0.12}, "undoped_gap_eV": 1.98, "gap_change_eV": -0.002, "conduction_edge": {"shift_eV": -0.028, "weight_kept_percent": 99, "on_the_dopant_percent": 0.4, "minority_spin_over_majority_eV": 0.015}, "valence_edge": {"shift_eV": -0.027, "weight_kept_percent": 82, "on_the_dopant_percent": 0.1, "minority_spin_over_majority_eV": 0.001}, "free_electrons": {"with_the_dopant": {"fermi_level_above_the_conduction_edge_eV": 1.091, "fermi_level_above_the_valence_edge_eV": 3.069, "absorption_edge's_rise_eV": 1.09, "optical_mass_in_electron_masses": 0.413, "unscreened_plasma_energy_eV": 1.81}, "undoped_in_a_uniform_background": {"gap_change_eV": 0.012, "fermi_level_above_the_conduction_edge_eV": 1.109, "absorption_edge's_rise_eV": 1.122, "optical_mass_in_electron_masses": 0.414, "unscreened_plasma_energy_eV": 1.81}, "undoped_with_rigid_bands": {"fermi_level_above_the_conduction_edge_eV": 1.107, "absorption_edge's_rise_eV": 1.108, "optical_mass_in_electron_masses": 0.416, "optical_mass_by_axis": {"across c": 0.411, "along c": 0.424}, "unscreened_plasma_energy_eV": 1.8, "states_at_the_fermi_level_per_eV_cm3": 1.7e+21}}, "band_at_the_fermi_surface": {"slope_over_the_undoped_band's": 1.01, "with_only_the_seven_nearest_put_down_to_the_array": 1.0, "with_the_array's_own_slowing": 0.99, "weight_kept_percent": 97, "on_the_dopant_percent": 0.3, "on_the_replaced_atom_when_undoped_percent": 0.3}, "scattering_potential_for_electrons_eV_ang3": 73.0, "dopant's_own_levels": [{"shell": "d", "lies": "in the conduction band", "spin": "majority", "mean_eV": 1.99, "range_eV": [1.99, 1.99], "filled_percent": 100, "on_the_dopant_percent": 71}, {"shell": "d", "lies": "in the conduction band", "spin": "majority", "mean_eV": 4.45, "range_eV": [4.41, 4.5], "filled_percent": 0, "on_the_dopant_percent": 47}, {"shell": "d", "lies": "in the conduction band", "spin": "minority", "mean_eV": 4.84, "range_eV": [4.54, 5.19], "filled_percent": 0, "on_the_dopant_percent": 50}], "energies_looked_at_eV": [-1.2, 5.5]}, "no_result": {"HSE06": "It wasn't run in this cell."}, "agreement": "The methods agree on the number of free carriers. At the undoped lattice the gap narrows in r²SCAN and TASK, and changes by no more than 0.01 eV in LAK. Against the rigid bands', the optical mass changes by no more than 8% in r²SCAN, TASK and LAK."}, "run_times": ["PBEsol relaxation of a doped cell in VASP, 14 runs (28 to 63 atoms): 87 to 1,555 s each on 8 vCPUs (AMD EPYC, Intel Xeon).", "r²SCAN relaxation of a doped cell in VASP, 19 runs (28 to 175 atoms): 433 to 43,078 s each on 32 vCPUs (AMD EPYC, Intel Xeon).", "r²SCAN relaxation of a doped cell in VASP, 2 runs (28 atoms): 1,236 to 1,789 s each on 16 vCPUs (AMD EPYC).", "r²SCAN relaxation of a doped cell in VASP (28 atoms): 1,046 s on 8 vCPUs (Intel Xeon).", "r²SCAN bands of the doped cell in VASP (175 atoms): 7,466 s on 32 vCPUs (Intel Xeon).", "r²SCAN bands of the undoped cell in VASP (175 atoms): 3,316 s on 32 vCPUs (Intel Xeon).", "r²SCAN bands of the undoped cell with carriers in a uniform background in VASP (175 atoms): 5,846 s on 32 vCPUs (AMD EPYC).", "TASK bands of the doped cell in VASP (175 atoms): 17,987 s on 32 vCPUs (Intel Xeon).", "TASK bands of the undoped cell in VASP (175 atoms): 14,396 s on 32 vCPUs (AMD EPYC).", "TASK bands of the undoped cell with carriers in a uniform background in VASP (175 atoms): 10,469 s on 32 vCPUs (AMD EPYC).", "LAK bands of the doped cell in VASP (175 atoms): 12,177 s on 32 vCPUs (AMD EPYC).", "LAK bands of the undoped cell in VASP (175 atoms): 4,098 s on 32 vCPUs (AMD EPYC).", "LAK bands of the undoped cell with carriers in a uniform background in VASP (175 atoms): 6,181 s on 32 vCPUs (AMD EPYC).", "r²SCAN stress of the doped cell in VASP (175 atoms): 14,535 s on 32 vCPUs (AMD EPYC).", "r²SCAN stress of the undoped cell in VASP (175 atoms): 6,287 s on 32 vCPUs (AMD EPYC)."]}